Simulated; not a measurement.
{"formula": "LaIn2Ga2", "space_group": "I4/mmm", "property": "electric field gradients and quadrupole couplings", "method": {"name": "r²SCAN", "program": "dft", "known_error": "In our tests on 74 crystals, 83 quadrupole couplings of various elements lay typically 10% from the measured ones, and within 25% four times in five, though small ones can be far off."}, "notes": ["The gradients are for atoms at rest. Vzz is the tensor's principal value of largest size. A coupling is the size of eQVzz/h, for the isotope's tabulated quadrupole moment Q (Stone, IAEA, INDC(NDS)-0833, 2021).", "Spin–orbit coupling is left out, which can move the gradients at and beside In. In our tests it moved some heavy elements' by next to nothing, and Bi's in Bi₂Se₃ by over half."], "caution": "Some of these results are doubtful; see the notes after them.", "structure": {"cell": {"a": 4.477, "c": 11.83}, "sites": [["La", "2a", 0, 0, 0], ["In", "4d", 0, 0.5, 0.25], ["Ga", "4e", 0, 0, 0.3958]], "relaxed_in": "r²SCAN", "starting_structure": "a calculated one from the Alexandria database"}, "values": {"sites": {"La": {"Vzz_1e21_V_per_m2": 5.09, "asymmetry": 0.0, "isotope": "139La", "quadrupole_coupling_size_MHz": 25.4, "highest_NQR_line_MHz": 5.43}, "In": {"Vzz_1e21_V_per_m2": -6.31, "asymmetry": 0.0, "isotope": "115In", "quadrupole_coupling_size_MHz": 118, "highest_NQR_line_MHz": 19.6}, "Ga": {"Vzz_1e21_V_per_m2": 1.64, "asymmetry": 0.0, "Vzz_axis": "along c (towards a neighbouring Ga)", "isotope": "69Ga", "quadrupole_coupling_size_MHz": 6.77, "highest_NQR_line_MHz": 3.39}}}, "ground_state": {"method": "r²SCAN", "program": "dft", "energy_above_hull_meV_per_atom": 53, "magnetic_order": "none"}, "notes_on_the_results": {"notes": ["By Löwdin's projections, Ga's p orbital along the axis of Vzz holds 0.71 electrons, and the two across it 0.77 each on average. These counts move charge from anions to cations, so they compare only between sites with like neighbours, and to about 0.03 electron. In our tests an imbalance of under 0.2 electron followed the gradient poorly.", "At La and In, a coarser mesh of k-points may change the gradient by up to a quarter, or by 0.04 × 10²¹ V/m² where it is small."]}, "run_times": {"this_property": ["r²SCAN single point with electric field gradients (5 atoms, 3,888 k-points): 15 s on 16 vCPUs (Intel Xeon).", "r²SCAN single point with electric field gradients (5 atoms, 1,600 k-points): 16 s on 4 vCPUs (AMD EPYC).", "r²SCAN single point (5 atoms, 864 k-points): 15 s on 4 vCPUs (AMD EPYC).", "Together these used 6.1 vCPU-minutes."]}}